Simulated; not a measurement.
{"formula": "TlCu2ZrCl8", "space_group": "P-1", "property": "magnetic ground state among collinear orders", "method": {"name": "r²SCAN+rVV10", "program": "dft", "known_error": "On insulators without a U in our tests, it told rightly whether a magnet has a net moment or is an antiferromagnet in 124 of 135, missed measured ordered moments by 0.4 μB on average, and gave an order to 9 of 22 that really have none. Its competing phases and elements may have used any of our builds. Put on one zero, their energies agreed within 0.13 meV per atom in nine of ten, but about one magnetic run in fifty ended in another state."}, "notes": ["The moments are spins alone, and a site's is that within a sphere whose radius is about 0.4 of its atom's shortest bond.", "A label such as Cl4 counts that element's sites, in the structure's order.", "The values with spin–orbit coupling rest on a further run, with no atom moved and the spins started along c. All the others leave it out.", "r²SCAN binds monovalent Cu in halides too weakly against divalent Cu and the metal, by 0.3 to 0.5 eV for each Cu atom in our tests against measurement. So it makes the real CuCl, CuBr and CuI unstable, and halides with less Cu too stable.", "Without a U, the gap in r²SCAN+rVV10 of a compound with moments on an open d shell can be several times too narrow."], "caution": "Some of these results are doubtful; see the notes after them.", "structure": {"cell": {"a": 6.075, "b": 6.469, "c": 8.334, "alpha": 73.28, "beta": 79.83, "gamma": 83.29}, "sites": [["Tl", "1a", 0, 0, 0], ["Cu", "2i", 0.4779, 0.5268, 0.8184], ["Zr", "1g", 0, 0.5, 0.5], ["Cl", "2i", 0.0893, 0.5205, 0.7783], ["Cl", "2i", 0.1565, 0.8452, 0.3565], ["Cl", "2i", 0.3704, 0.2994, 0.446], ["Cl", "2i", 0.5098, 0.7669, 0.9656]], "relaxed_in": "r²SCAN+rVV10", "starting_structure": "a calculated one from the Alexandria database"}, "values": {"magnetic_order": "antiferromagnetic", "kind_of_order_is_decided_in_this_method": true, "net_moment_μB_per_formula_unit": 0.0, "site_moments_μB": {"Cu": [0.33, -0.33], "Cl4": [0.08, -0.08]}, "with_spin_orbit": {"sizes_of_spin_moments_μB": {"Cu": 0.33}}, "without_it_on_the_same_k_points": {"sizes_of_spin_moments_μB": {"Cu": 0.33}}, "list_of_orders": [{"order": "the ground state's order (spins opposed in none of the Cu–Cu pairs at 3.01 Å, none at 5.39 Å, none at 6.04 Å and all at 6.50 Å)", "energy_meV_per_magnetic_atom": -5.8}, {"order": "spins opposed in none of the Cu–Cu pairs at 3.01 Å, none at 5.39 Å, all at 6.04 Å and all at 6.50 Å", "energy_meV_per_magnetic_atom": -5.7}, {"order": "spins opposed in none of the Cu–Cu pairs at 3.01 Å, all at 5.39 Å, none at 6.04 Å and all at 6.50 Å", "energy_meV_per_magnetic_atom": -5.6}, {"order": "spins opposed in none of the Cu–Cu pairs at 3.01 Å, all at 5.39 Å, all at 6.04 Å and all at 6.50 Å", "energy_meV_per_magnetic_atom": -5.5}, {"order": "parallel spins", "energy_meV_per_magnetic_atom": 0}, {"order": "spins opposed in all of the Cu–Cu pairs at 3.01 Å, none at 5.39 Å, all at 6.04 Å and all at 6.50 Å", "energy_meV_per_magnetic_atom": 54}]}, "ground_state": {"method": "r²SCAN+rVV10", "program": "dft", "energy_above_hull_meV_per_atom": 37}, "notes_on_the_results": {"notes": ["By their coarse meshes of k-points, the list's energies can be several meV off.", "Spins are parallel out to 6.07 Å, and opposed in all of the Cu–Cu pairs at 6.47 Å and in all at 6.61 Å. The spins form alternating (010) layers, 6.2 Å apart.", "This is the lowest state found from 22 collinear starts. The list's distances and energies, per Cu, are from rougher runs with fewer k-points, on the structure relaxed from parallel spins. With the two compared states relaxed and with the full k-points, this state lies 6.6 meV per Cu below parallel spins. The list leaves out further states, from +0.2 up. In the list, the state at +54 is a metal."]}}